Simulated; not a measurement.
{"formula": "SrPd2Si2", "space_group": "Fddd", "property": "electric field gradients and quadrupole couplings", "method": {"name": "r²SCAN", "program": "our DFT code", "known_error": "In our tests on 74 crystals, 83 quadrupole couplings of various elements lay typically 10% from the measured ones, and within 25% four times in five, though small ones can be far off."}, "notes": ["The gradients are for atoms at rest. Vzz is the tensor's principal value of largest size. A coupling is the size of eQVzz/h, for the isotope's tabulated quadrupole moment Q (Stone, IAEA, INDC(NDS)-0833, 2021).", "The gradient at Pd is what is left of large parts that cancel. In our repeats of gradients over 0.3 × 10²¹ V/m² that passed our other checks, our DFT code's and VASP's sizes differed by over a quarter at 3 of 36 sites of Pd and 12 of 55 of Pt."], "caution": "Some of these results are doubtful; see the notes after them.", "structure": {"origin_choice": 2, "cell": {"a": 5.836, "b": 10.42, "c": 13.032}, "sites": [["Sr", "8a", 0.125, 0.125, 0.125], ["Pd", "16g", 0.125, 0.125, 0.5148], ["Si", "16f", 0.125, 0.4373, 0.125]], "relaxed_in": "r²SCAN", "starting_structure": "a calculated one from the Alexandria database"}, "values": {"sites": {"Sr": {"Vzz_1e21_V_per_m2": -3.1, "asymmetry": 0.7, "isotope": "87Sr", "quadrupole_coupling_size_MHz": 22.9, "highest_NQR_line_MHz": 3.66}, "Pd": {"Vzz_1e21_V_per_m2": -4.59, "asymmetry": 0.89, "Vzz_axis": "along c", "isotope": "105Pd", "quadrupole_coupling_size_MHz": 73.2, "highest_NQR_line_MHz": 19.7}, "Si": {"Vzz_1e21_V_per_m2": 5.36, "asymmetry": 0.31}}}, "ground_state": {"method": "r²SCAN", "program": "our DFT code", "energy_above_hull_meV_per_atom": 74, "magnetic_order": "none"}, "notes_on_the_results": {"notes": ["By Löwdin's projections, Pd's d orbitals hold 9.25 electrons, and dxy + dx²−y² − (dxz + dyz)/2 − dz² is +0.08, with z along the axis of Vzz. These counts move charge from anions to cations, so they compare only between sites with like neighbours, and to about 0.03 electron. A positive imbalance makes Vzz more positive, but uneven p orbitals, which aren't counted, often outweigh it.", "At Sr and Si, a coarser mesh of k-points may change the gradient by up to a quarter, or by 0.04 × 10²¹ V/m² where it is small.", "Where the asymmetry is near 1, Vzz's sign and axis say little.", "The remaining notes are on the crystal's structure and ground state.", "The crystal lies 74 meV per atom above another structure of this formula, one from the Materials Project in space group I4/mmm."]}, "run_times": {"this_property": ["Our DFT code, r²SCAN single point with electric field gradients, 2 runs (10 atoms): 14 s (900 k-points) and 27 s (2,048 k-points) on 16 vCPUs (Intel Xeon).", "Our DFT code, r²SCAN single point (10 atoms, 480 k-points): 40 s on 4 vCPUs (Intel Xeon).", "Together these used 14 vCPU-minutes."]}}